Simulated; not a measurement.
{"property": "migration barrier of a dopant or an impurity", "host": "BN", "host_structure": "hexagonal", "guest": "Zn", "defect": "interstitial Zn", "charge": 0, "unpaired_electrons": 0, "choice_of_charge": "A rough first look in r²SCAN tried the charges +2 and 0. This one was taken as the lowest of those over part of the gap. It needn't be the stable one at a given Fermi level.", "definition": "The highest point of the lowest path that was found on which the guest can travel without end in at least one direction, counted from the defect's lowest form (a form is a relaxed local minimum), at a fixed charge and spin. As for diffusion in equilibrium, the path needn't pass through that form, though a guest that starts there has to get out of it first. The guest may take a host atom's site while that atom stays beside it (within 3.3 Å for the lowest form, unless the path has a lower one, and about 4.7 Å on the way, or 0.3 Å more in the larger cell). It leaves out the energy to form the defect, and any trapping at others.", "method": "Plane-wave PAW DFT in our DFT code, on the host's measured lattice (Wyckoff, Crystal Structures, volume 1, 1963), with the supercell fixed and all atoms free, but for one far atom in each layer, whose two coordinates along the layer were fixed to keep the layers in register. Forms were relaxed from many starts and joined by climbing-image elastic bands, in r²SCAN at 420 eV, in 128 sites with one mean-value k-point. The search then went on from its low forms and hops in 432 sites with the Γ point. In all it took 35 relaxations and 24 bands in r²SCAN. r²SCAN's barrier is from single points on the deciding structures, at 520 eV with one mean-value k-point. HSE06's adds to each of those the change from r²SCAN to HSE06 in the 128-site cell, where both relaxed the forms and the bands. HSE06 had no search of its own. The barrier has no spin polarisation. Single points at 420 eV, with the searches' k-points, then tested the lowest form and the highest saddle against r²SCAN's triplet and, if that lay under 2.5 eV above, against a start with opposite spins. Warnings about magnetism can come from those. There is no zero-point, thermal, spin–orbit or added dispersion term.", "known_errors": "Against measured barriers of interstitials, r²SCAN missed 13 in covalent semiconductors, mostly silicon, by 0.11 eV on average (at worst 0.75 too low); 5 of H, Li and He in TiO₂, SnO₂ and In₂O₃ by 0.42 eV on average (at worst 1.15 too low); and 10 loosely measured ones, most in nitrides, by 0.43 eV on average (at worst 1.15 too low). HSE06 did about as well. None was of a halogen or in HfO₂, ZrO₂ or Al₂O₃, and a measured barrier can include trapping or be along a harder direction. The search can miss a lower form or path. A second one, with other random starts and twice the effort, moved 3 of 97 barriers by over 0.1 eV. VASP, on the same structures, came within 0.02 eV of 18 r²SCAN barriers of closed-shell defects in hosts with a gap, on average, and 0.11 at worst.", "migration_barrier_eV": {"r2SCAN": 0.04, "HSE06": 0.06}, "r2SCAN_barrier_is_for_travel": "within the (0 0 1) plane", "directions": {"about": "These are r²SCAN's as relaxed, and those by extent count from form A. Directions and planes are in the conventional cell, and stand for their equivalents, which together may span more dimensions than one path does. All but the lowest had a lighter search, and so are upper bounds.", "r2SCAN_barriers_by_extent_of_travel_eV": {"within the (0 0 1) plane": 0.04}}, "path": {"about": "Structures and energies here are r²SCAN's as relaxed, before the final single points, and energies count from form A. A letter stands for all of a form's copies by symmetry, and a hop may be taken either way. Up to five of the lowest forms are listed, with those on the path. Other atoms than those named may lie well off their sites.", "forms": {"A": {"r2SCAN_energy_eV": 0.0, "is": "Zn between the sites. Nearest to the guest are 6 B at 2.64 to 2.65 Å and at least 6 N at 2.70 Å."}, "B": {"r2SCAN_energy_eV": 0.04, "is": "Zn between the sites. Nearest to the guest are 1 B at 2.27 Å, 1 N at 2.41 Å, 3 B at 2.62 to 2.64 Å and 3 N at 2.73 to 2.74 Å."}}, "hops": [{"hop": 1, "between": ["A", "A"], "largest_moves": "Zn by 2.5 Å", "r2SCAN_energies_along_it_eV": [0.0, 0.02, 0.04, 0.04, 0.03, 0.01, 0.0], "is_the_highest": true}], "a_sequence_of_hops_that_repeats": [1], "at_the_highest_saddle": "Nearest to the guest are 1 B at 2.28 Å, 1 N at 2.42 Å, 3 B at 2.58 to 2.73 Å and 3 N at 2.70 to 2.80 Å."}, "r2SCAN_as_relaxed_by_sites_in_the_supercell_eV": {"128": 0.03, "432": 0.04, "128, for the larger cell's form and saddle": 0.03}, "structures": {"about": "The cells are the host's measured ones. The atoms are those within 4.5 Å of the guest, in Å from it, as r²SCAN relaxed them. The saddle needn't lie beside the lowest form.", "space_group": "P6_3/mmc (194)", "conventional_cell_ang": [[2.504, 0.0, 0.0], [-1.252, 2.169, 0.0], [0.0, 0.0, 6.661]], "supercell_ang": [[15.024, 0.0, 0.0], [-7.512, 13.011, 0.0], [0.0, 0.0, 19.983]], "lowest_form": ["Zn 0.00 0.00 0.00", "B 1.26 -0.72 -2.21", "B 1.26 0.73 2.21", "B 0.00 -1.45 2.21", "B 0.00 1.46 -2.21", "B -1.26 -0.72 -2.21", "B -1.26 0.73 2.21", "N 1.26 -0.73 2.27", "N 0.00 -1.46 -2.27", "N 1.26 0.73 -2.27", "N 0.00 1.46 2.27", "N -1.27 -0.73 2.27", "N -1.27 0.73 -2.27", "N 2.50 -1.44 -2.01", "N 2.50 1.45 2.01", "N 0.00 -2.89 2.01", "N 0.00 2.89 -2.01", "N -2.51 -1.44 -2.01", "N -2.51 1.45 2.01", "B 2.50 -1.44 2.03", "B 0.00 -2.89 -2.03", "B 2.50 1.45 -2.03", "B 0.00 2.90 2.03", "B -2.51 -1.44 2.03", "B -2.51 1.45 -2.03", "B 2.50 -2.89 -1.89", "B 3.75 0.72 1.89", "B 3.75 -0.72 -1.89", "B 1.25 -3.61 1.89", "N 3.75 -0.72 1.89", "N 2.50 -2.89 1.89", "N 1.25 -3.61 -1.89", "B 2.50 2.89 1.89", "N 3.75 0.73 -1.89", "B -1.25 -3.61 1.89", "N -1.25 -3.61 -1.89", "B -2.51 -2.89 -1.89", "N 2.50 2.89 -1.89", "B 1.25 3.61 -1.89", "N 1.25 3.61 1.89", "N -2.51 -2.89 1.89", "B -1.25 3.61 -1.89", "B -3.76 -0.72 -1.89", "B -3.76 0.72 1.89", "B -2.51 2.89 1.89", "N -3.76 -0.72 1.89", "N -1.25 3.61 1.89", "N -2.51 2.89 -1.89", "N -3.76 0.73 -1.89"], "highest_saddle": ["Zn 0.00 0.00 0.00", "B -0.15 0.12 2.27", "N -0.16 0.12 -2.41", "B -0.16 -1.33 -2.20", "B 1.10 0.85 -2.20", "N -0.15 -1.35 2.33", "N 1.12 0.85 2.32", "B -1.41 0.85 -2.18", "N -1.42 0.85 2.26", "N 1.10 -2.05 -2.07", "N 2.35 0.12 -2.06", "B 1.10 -2.06 2.13", "B 2.36 0.12 2.12", "N -1.41 -2.05 -2.05", "N 1.10 2.29 -2.04", "B -1.40 -2.06 2.11", "B 1.11 2.29 2.10", "N -2.66 0.12 -2.02", "N -1.41 2.29 -2.02", "B 2.35 -1.33 -2.00", "B -2.66 0.12 2.07", "N 2.35 -1.33 2.05", "B -1.41 2.29 2.07", "B -2.66 -1.33 -1.96", "N -2.65 -1.33 2.01", "B -0.15 3.01 -1.96", "N -0.15 3.01 2.01", "B 1.10 -3.49 -1.88", "B 3.60 0.84 -1.87", "N 1.10 -3.49 1.94", "N 3.60 0.84 1.93", "B -1.40 -3.49 -1.87", "N -1.40 -3.49 1.93", "B 2.35 3.01 -1.86", "N 2.35 3.01 1.92", "B -3.90 0.84 -1.84", "B -2.65 3.01 -1.84", "N -3.91 0.84 1.90", "N -2.65 3.01 1.90"]}, "warnings_in_any_run_including_those_set_aside": {"cutoff_below_recommended": "The cutoff of 420 eV is below the recommended 500 eV.", "barrier_in_doubt": "The path is highest at an end point, so it has no barrier, to the accuracy of force_tolerance.", "neb_end_point": "The last end point has a residual force of 0.0821 eV/Å, so the barrier from this end point is underestimated.", "lost_moment": "An atom or the cell lost its initial magnetic moment."}, "run_times": ["a first look at one charge, with several r²SCAN relaxations side by side, in our DFT code (129 atoms): 197 s on 16 vCPUs (AMD EPYC).", "a stretch of the search, which is many r²SCAN relaxations and elastic bands, in our DFT code, 2 runs (129 to 433 atoms): 3,246 to 3,661 s each on 16 vCPUs (AMD EPYC).", "r²SCAN single point, in our DFT code, 2 runs (129 atoms): 28 to 39 s each on 16 vCPUs (AMD EPYC).", "r²SCAN single point, at the higher cutoff and on the finer mesh, in our DFT code, 3 runs (433 atoms): 85 to 111 s each on 16 vCPUs (AMD EPYC).", "relaxations in r²SCAN and then in HSE06, in our DFT code, 2 runs (129 atoms): 66 to 80 s each on 16 vCPUs (AMD EPYC).", "elastic bands in r²SCAN and then in HSE06, with their ends' relaxations, in our DFT code (129 atoms): 366 s on 16 vCPUs (AMD EPYC).", "HSE06 single point, in our DFT code (129 atoms): 45 s on 16 vCPUs (AMD EPYC).", "r²SCAN single points that test a closed shell against spin-polarised states, in our DFT code (433 atoms): 541 s on 16 vCPUs (AMD EPYC).", "r²SCAN and HSE06 single points that test a closed shell against spin-polarised states, in our DFT code, 2 runs (129 atoms): 297 to 329 s each on 16 vCPUs (AMD EPYC)."]}